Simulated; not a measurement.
{"series": "On amorphous ZrF₄, one Zr atom takes one CH₃ after another", "what_changes": "their number", "about": "These values are gathered from the members' own records, and the series may have further members that aren't given here. A pair of members is compared in the methods that have both. The methods disagree on it if two put it in opposite orders, each by more than any stated margin, and it's otherwise too close to tell if one is within that margin. Signs are counted likewise. A percentage is null where the mean size is within the margin. Agreement between methods doesn't show that they're right.", "quantities": [{"quantity": "the energy to take up the last ligand from its acid, in eV", "methods_and_checks": ["A model of a step in thermal atomic layer etching. Materials and reagents are varied systematically, so this pair needn't be a known or workable etch. Each value is the energy of its equation's right side less the left, so a large positive one is a very unfavourable step. What isn't in square brackets is a gas. Each gas is the one written molecule, though some would condense or form dimers, as those of Al and Ga do strongly. Plane-wave PAW DFT, with no zero-point terms. Learned potentials proposed the structures, r²SCAN+rVV10 converged them, and any other method is a single point on those. RPBE has no dispersion term, so can put a state that dispersion binds, as it does a large adsorbed molecule, far too high. This sort missed our check against the temperatures at which chlorosilanes and TiCl₄ begin to etch fluoride powders, which tests only an order. Over 17 cases, the energy of an atom's whole removal from one flat face in r²SCAN+rVV10 put 28 of 38 like pairs (74%) in the measured order, where the mark was 75% and chance gives 50%. Those cases rest on seven slabs, and no other ligand or sort of surface was tested. With two or more ligands on the atom, one search alone can miss a far lower form. "], "members": [{"member": "1", "note": "[surface] + CH₄ → [Zr with 1 CH₃] + HF. Its own record lists a doubt.", "r²SCAN+rVV10": 2.51, "HSE06-D3(BJ)": 2.35, "rev-vdW-DF2": 2.46, "RPBE": 2.45, "ωB97M-V": 2.43}, {"member": "2", "note": "[Zr with 1 CH₃] + CH₄ → [Zr with 2 CH₃] + HF. With 2 CH₃, a form with a ligand on a neighbouring atom may lie lower. Its own record lists a doubt.", "r²SCAN+rVV10": 2.49, "HSE06-D3(BJ)": 2.24, "rev-vdW-DF2": 2.36, "RPBE": 2.33, "ωB97M-V": 2.47}, {"member": "3", "note": "[Zr with 2 CH₃] + CH₄ → [Zr with 3 CH₃] + HF. With 2 CH₃, a form with a ligand on a neighbouring atom may lie lower. With 3 CH₃, a form with a ligand on a neighbouring atom may lie lower. Its own record lists a doubt.", "r²SCAN+rVV10": 2.98, "HSE06-D3(BJ)": 2.82, "rev-vdW-DF2": 2.92, "RPBE": 3.18, "ωB97M-V": 2.98}, {"member": "4", "note": "[Zr with 3 CH₃] + CH₄ → [Zr with 4 CH₃] + HF. With 3 CH₃, a form with a ligand on a neighbouring atom may lie lower. With 4 CH₃, a form with a ligand on a neighbouring atom may lie lower. With 4 CH₃, a ligand is mainly bonded to a neighbouring Zr atom. Its own record lists a doubt.", "r²SCAN+rVV10": 3.1, "HSE06-D3(BJ)": 2.93, "rev-vdW-DF2": 3.01, "RPBE": 3.22, "ωB97M-V": 3.11}], "agreement": {"margin": 0.03, "all methods but RPBE": {"on_each_member's_sign": {"agree": 4, "disagree": 0}, "on_each_pair's_order": {"agree": 5, "disagree": 1}}, "all methods": {"on_each_member's_sign": {"agree": 4, "disagree": 0}, "on_each_pair's_order": {"agree": 5, "disagree": 1}}, "HSE06-D3(BJ) against r²SCAN+rVV10": {"on_each_member's_sign": {"agree": 4, "disagree": 0}, "on_each_pair's_order": {"agree": 5, "disagree": 0, "too_close_to_tell": 1}, "mean_difference": -0.185, "mean_absolute_difference_as_percent_of_the_mean_size": 6.7, "mean_absolute_difference_in_changes_between_members_as_percent_of_their_mean_size": 12.2}, "rev-vdW-DF2 against r²SCAN+rVV10": {"on_each_member's_sign": {"agree": 4, "disagree": 0}, "on_each_pair's_order": {"agree": 5, "disagree": 0, "too_close_to_tell": 1}, "mean_difference": -0.0825, "mean_absolute_difference_as_percent_of_the_mean_size": 3.0, "mean_absolute_difference_in_changes_between_members_as_percent_of_their_mean_size": 11.7}, "ωB97M-V against r²SCAN+rVV10": {"on_each_member's_sign": {"agree": 4, "disagree": 0}, "on_each_pair's_order": {"agree": 5, "disagree": 0, "too_close_to_tell": 1}, "mean_difference": -0.0225, "mean_absolute_difference_as_percent_of_the_mean_size": 1.0, "mean_absolute_difference_in_changes_between_members_as_percent_of_their_mean_size": 12.6}, "RPBE against r²SCAN+rVV10": {"on_each_member's_sign": {"agree": 4, "disagree": 0}, "on_each_pair's_order": {"agree": 5, "disagree": 0, "too_close_to_tell": 1}, "mean_difference": 0.025, "mean_absolute_difference_as_percent_of_the_mean_size": 4.9, "mean_absolute_difference_in_changes_between_members_as_percent_of_their_mean_size": 54.8}}}, {"quantity": "the energy for the atom to leave with its ligands, in eV", "methods_and_checks": ["A model of a step in thermal atomic layer etching. Materials and reagents are varied systematically, so this pair needn't be a known or workable etch. Each value is the energy of its equation's right side less the left, so a large positive one is a very unfavourable step. What isn't in square brackets is a gas. Each gas is the one written molecule, though some would condense or form dimers, as those of Al and Ga do strongly. Plane-wave PAW DFT, with no zero-point terms. Learned potentials proposed the structures, r²SCAN+rVV10 converged them, and any other method is a single point on those. RPBE has no dispersion term, so can put a state that dispersion binds, as it does a large adsorbed molecule, far too high. This sort missed our check against the temperatures at which chlorosilanes and TiCl₄ begin to etch fluoride powders, which tests only an order. Over 17 cases, the energy of an atom's whole removal from one flat face in r²SCAN+rVV10 put 28 of 38 like pairs (74%) in the measured order, where the mark was 75% and chance gives 50%. Those cases rest on seven slabs, and no other ligand or sort of surface was tested. With two or more ligands on the atom, one search alone can miss a far lower form. "], "members": [{"member": "1", "note": "[Zr with 1 CH₃] → [vacancy] + ZrF₃(CH₃). Its own record lists a doubt.", "r²SCAN+rVV10": 2.85, "HSE06-D3(BJ)": 2.64, "rev-vdW-DF2": 2.27}, {"member": "2", "note": "[Zr with 2 CH₃] → [vacancy] + ZrF₂(CH₃)₂. With 2 CH₃, a form with a ligand on a neighbouring atom may lie lower. Its own record lists a doubt.", "r²SCAN+rVV10": 2.85, "HSE06-D3(BJ)": 2.76, "rev-vdW-DF2": 2.35, "ωB97M-V": 2.84}, {"member": "3", "note": "[Zr with 3 CH₃] → [vacancy] + ZrF(CH₃)₃. With 3 CH₃, a form with a ligand on a neighbouring atom may lie lower. Its own record lists a doubt.", "r²SCAN+rVV10": 2.43, "HSE06-D3(BJ)": 2.38, "rev-vdW-DF2": 1.95, "ωB97M-V": 2.38}, {"member": "4", "note": "[Zr with 4 CH₃] → [vacancy] + Zr(CH₃)₄. With 4 CH₃, a form with a ligand on a neighbouring atom may lie lower. With 4 CH₃, a ligand is mainly bonded to a neighbouring Zr atom. Its own record lists a doubt.", "r²SCAN+rVV10": 1.9, "HSE06-D3(BJ)": 1.9, "rev-vdW-DF2": 1.47, "RPBE": -0.08, "ωB97M-V": 1.82}]}, {"quantity": "the energy of the whole removal from this site, in eV", "methods_and_checks": ["A model of a step in thermal atomic layer etching. Materials and reagents are varied systematically, so this pair needn't be a known or workable etch. Each value is the energy of its equation's right side less the left, so a large positive one is a very unfavourable step. What isn't in square brackets is a gas. Each gas is the one written molecule, though some would condense or form dimers, as those of Al and Ga do strongly. Plane-wave PAW DFT, with no zero-point terms. Learned potentials proposed the structures, r²SCAN+rVV10 converged them, and any other method is a single point on those. RPBE has no dispersion term, so can put a state that dispersion binds, as it does a large adsorbed molecule, far too high. This sort missed our check against the temperatures at which chlorosilanes and TiCl₄ begin to etch fluoride powders, which tests only an order. Over 17 cases, the energy of an atom's whole removal from one flat face in r²SCAN+rVV10 put 28 of 38 like pairs (74%) in the measured order, where the mark was 75% and chance gives 50%. Those cases rest on seven slabs, and no other ligand or sort of surface was tested. With two or more ligands on the atom, one search alone can miss a far lower form. "], "members": [{"member": "1", "note": "[surface] + CH₄ → [vacancy] + ZrF₃(CH₃) + HF. Its own record lists a doubt.", "r²SCAN+rVV10": 5.36, "HSE06-D3(BJ)": 4.99, "rev-vdW-DF2": 4.72, "ωB97M-V": 5.3}, {"member": "2", "note": "[surface] + 2 CH₄ → [vacancy] + ZrF₂(CH₃)₂ + 2 HF. Its own record lists a doubt.", "r²SCAN+rVV10": 7.84, "HSE06-D3(BJ)": 7.35, "rev-vdW-DF2": 7.16, "ωB97M-V": 7.74}, {"member": "3", "note": "[surface] + 3 CH₄ → [vacancy] + ZrF(CH₃)₃ + 3 HF. Its own record lists a doubt.", "r²SCAN+rVV10": 10.41, "HSE06-D3(BJ)": 9.8, "rev-vdW-DF2": 9.68, "RPBE": 8.59, "ωB97M-V": 10.26}, {"member": "4", "note": "[surface] + 4 CH₄ → [vacancy] + Zr(CH₃)₄ + 4 HF. Its own record lists a doubt.", "r²SCAN+rVV10": 12.98, "HSE06-D3(BJ)": 12.25, "rev-vdW-DF2": 12.21, "RPBE": 11.11, "ωB97M-V": 12.81}]}, {"quantity": "the energy to take up the last ligand from another reagent, in eV", "methods_and_checks": ["A model of a step in thermal atomic layer etching. Materials and reagents are varied systematically, so this pair needn't be a known or workable etch. Each value is the energy of its equation's right side less the left, so a large positive one is a very unfavourable step. What isn't in square brackets is a gas. Each gas is the one written molecule, though some would condense or form dimers, as those of Al and Ga do strongly. Plane-wave PAW DFT, with no zero-point terms. Learned potentials proposed the structures, r²SCAN+rVV10 converged them, and any other method is a single point on those. RPBE has no dispersion term, so can put a state that dispersion binds, as it does a large adsorbed molecule, far too high. This sort missed our check against the temperatures at which chlorosilanes and TiCl₄ begin to etch fluoride powders, which tests only an order. Over 17 cases, the energy of an atom's whole removal from one flat face in r²SCAN+rVV10 put 28 of 38 like pairs (74%) in the measured order, where the mark was 75% and chance gives 50%. Those cases rest on seven slabs, and no other ligand or sort of surface was tested. With two or more ligands on the atom, one search alone can miss a far lower form. "], "members": [{"member": "1", "note": "[surface] + Al(CH₃)₃ → [Zr with 1 CH₃] + AlF(CH₃)₂. Its own record lists a doubt.", "r²SCAN+rVV10": 0.34, "HSE06-D3(BJ)": 0.31, "rev-vdW-DF2": 0.35, "ωB97M-V": 0.32}, {"member": "2", "note": "[Zr with 1 CH₃] + Al(CH₃)₃ → [Zr with 2 CH₃] + AlF(CH₃)₂. With 2 CH₃, a form with a ligand on a neighbouring atom may lie lower. Its own record lists a doubt.", "r²SCAN+rVV10": 0.32, "HSE06-D3(BJ)": 0.2, "rev-vdW-DF2": 0.25, "ωB97M-V": 0.35}, {"member": "3", "note": "[Zr with 2 CH₃] + Al(CH₃)₃ → [Zr with 3 CH₃] + AlF(CH₃)₂. With 2 CH₃, a form with a ligand on a neighbouring atom may lie lower. With 3 CH₃, a form with a ligand on a neighbouring atom may lie lower. Its own record lists a doubt.", "r²SCAN+rVV10": 0.81, "HSE06-D3(BJ)": 0.79, "rev-vdW-DF2": 0.82, "RPBE": 1.12, "ωB97M-V": 0.87}, {"member": "4", "note": "[Zr with 3 CH₃] + Al(CH₃)₃ → [Zr with 4 CH₃] + AlF(CH₃)₂. With 3 CH₃, a form with a ligand on a neighbouring atom may lie lower. With 4 CH₃, a form with a ligand on a neighbouring atom may lie lower. With 4 CH₃, a ligand is mainly bonded to a neighbouring Zr atom. Its own record lists a doubt.", "r²SCAN+rVV10": 0.93, "HSE06-D3(BJ)": 0.89, "rev-vdW-DF2": 0.91, "ωB97M-V": 0.99}]}, {"quantity": "the energy of the whole removal from this site by that reagent, in eV", "methods_and_checks": ["A model of a step in thermal atomic layer etching. Materials and reagents are varied systematically, so this pair needn't be a known or workable etch. Each value is the energy of its equation's right side less the left, so a large positive one is a very unfavourable step. What isn't in square brackets is a gas. Each gas is the one written molecule, though some would condense or form dimers, as those of Al and Ga do strongly. Plane-wave PAW DFT, with no zero-point terms. Learned potentials proposed the structures, r²SCAN+rVV10 converged them, and any other method is a single point on those. RPBE has no dispersion term, so can put a state that dispersion binds, as it does a large adsorbed molecule, far too high. This sort missed our check against the temperatures at which chlorosilanes and TiCl₄ begin to etch fluoride powders, which tests only an order. Over 17 cases, the energy of an atom's whole removal from one flat face in r²SCAN+rVV10 put 28 of 38 like pairs (74%) in the measured order, where the mark was 75% and chance gives 50%. Those cases rest on seven slabs, and no other ligand or sort of surface was tested. With two or more ligands on the atom, one search alone can miss a far lower form. "], "members": [{"member": "1", "note": "[surface] + Al(CH₃)₃ → [vacancy] + ZrF₃(CH₃) + AlF(CH₃)₂. Its own record lists a doubt.", "r²SCAN+rVV10": 3.19, "HSE06-D3(BJ)": 2.95, "rev-vdW-DF2": 2.62, "ωB97M-V": 3.19}, {"member": "2", "note": "[surface] + 2 Al(CH₃)₃ → [vacancy] + ZrF₂(CH₃)₂ + 2 AlF(CH₃)₂. Its own record lists a doubt.", "r²SCAN+rVV10": 3.5, "HSE06-D3(BJ)": 3.28, "rev-vdW-DF2": 2.96, "ωB97M-V": 3.51}, {"member": "3", "note": "[surface] + 3 Al(CH₃)₃ → [vacancy] + ZrF(CH₃)₃ + 3 AlF(CH₃)₂. Its own record lists a doubt.", "r²SCAN+rVV10": 3.9, "HSE06-D3(BJ)": 3.68, "rev-vdW-DF2": 3.37, "ωB97M-V": 3.91}, {"member": "4", "note": "[surface] + 4 Al(CH₃)₃ → [vacancy] + Zr(CH₃)₄ + 4 AlF(CH₃)₂. Its own record lists a doubt.", "r²SCAN+rVV10": 4.3, "HSE06-D3(BJ)": 4.1, "rev-vdW-DF2": 3.8, "ωB97M-V": 4.35}]}]}